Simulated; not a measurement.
{"formula": "KTlTiO3", "space_group": "C2/c", "property": "relaxed structure and formation energy", "method": {"name": "r²SCAN", "program": "our DFT code", "known_error": "On oxides and halides in our tests, it missed measured formation enthalpies by 0.07 eV per atom and volumes by 1% on average. Its competing phases and elements may have used any of our builds. Put on one zero, their energies agreed within 0.13 meV per atom in nine of ten, but about one magnetic run in fifty ended in another state."}, "notes": ["A learned potential took the relaxation's first steps, and DFT finished it. No distortion of lower symmetry was looked for, except any that an order of spins or orbitals brings, so the crystal may be unstable against one.", "The values with spin–orbit coupling rest on a further run, with no atom moved. All the others leave it out. In our tests on six compounds, our DFT code and VASP differed by 0.01 eV per atom on average in the coupling's effect on the formation energy.", "The hull is built from a list of measured and predicted phases of these elements, in the same method. Most of those were relaxed by a learned potential and then loosely by DFT, which in a few left the potential's cell as it was.", "In our tests the cohesive energies of 22 transition metals missed by 0.4 eV per atom on average, and a compound carries its elements' errors in proportion.", "Without spin–orbit coupling, which lowers free atoms of Tl, Pb, Bi and Po, the cohesive energy is too high.", "A label such as O1 counts that element's sites, in the structure's order.", "The formation energy is relative to bcc K, hcp Tl, ω-Ti (lower in r²SCAN than its usual form) and O₂ molecules.", "Our list of phases has no other structure of this formula, so none was compared.", "In a wide-gap oxide of Ti, V, Nb, Ta, Mo or W, the gap in r²SCAN is typically 0 to 15% below the measured edge of absorption, by our tests.", "With spin–orbit coupling a gap in r²SCAN is usually too narrow, so it needn't be nearer the real one than the gap without."], "values": {"formation_energy_eV_per_atom": -2.309, "energy_above_hull_meV_per_atom": 57, "cohesive_energy_eV_per_atom": 5.0, "band_gap_eV": 3.15, "gap_is_direct": false, "least_direct_gap_eV": 3.33, "density_g_per_cm3": 5.42, "volume_Å3_per_atom": 17.33, "magnetic_order": "none", "formation_energy_with_spin_orbit_eV_per_atom": -2.282, "band_gap_with_spin_orbit_eV": 3.01, "least_direct_gap_with_spin_orbit_eV": 3.05, "dimensions_of_bonding": 3, "is_polar": false, "nearest_neighbours_Å": {"Ti–O": 1.79, "K–O": 2.63, "Tl–O": 2.76}, "neighbours": {"K": "5 O (1 at 2.63, 2 at 2.64 and 2 at 2.66 Å), 2 K at 3.43 Å and 2 Tl at 3.50 Å", "Tl": "6 O (2 at 2.76, 2 at 2.92 and 2 at 3.31 Å), 3 Ti (1 at 3.39 and 2 at 3.52 Å) and 2 K at 3.50 Å [2 more O at 3.64 Å]", "Ti": "5 O (1 at 1.79, 2 at 1.88 and 2 at 2.02 Å) [TiO₅ trigonal bipyramid]", "O1": "1 Ti at 1.79 Å, 1 K at 2.63 Å and 4 Tl (2 at 2.76 and 2 at 3.31 Å)", "O2": "2 Ti at 1.88 and 2.02 Å (99° apart), 2 K at 2.64 and 2.66 Å and 1 Tl at 2.92 Å"}, "shortest_distances_of_other_pairs_Å": {"Ti–Ti": 2.97, "K–Ti": 3.59, "Tl–Tl": 3.87}, "lowest_mixture_of_other_formulas": [{"formula": "K2TiO3", "space_group": "Cmcm", "share_of_atoms": 0.5, "formation_energy_eV_per_atom": -2.655, "structure_is_from": "the Materials Project"}, {"formula": "Tl2TiO3", "space_group": "Pnma", "share_of_atoms": 0.5, "formation_energy_eV_per_atom": -2.076, "structure_is_from": "the Materials Project"}], "energy_above_that_mixture_meV_per_atom": 57}, "structure": {"cell": {"a": 6.392, "b": 12.088, "c": 5.458, "beta": 99.57}, "sites": [["K", "4e", 0, 0.0862, 0.25], ["Tl", "4e", 0, 0.7322, 0.25], ["Ti", "4e", 0, 0.4515, 0.25], ["O", "4e", 0, 0.3037, 0.25], ["O", "8f", 0.1875, 0.4689, 0.9883]], "relaxed_in": "r²SCAN", "before_relaxation": {"source": "a calculated one from the Alexandria database", "space_group": "C2/c", "cell": {"a": 6.498, "b": 12.324, "c": 5.515, "beta": 99.09}, "sites": [["K", "4e", 0, 0.0868, 0.25], ["Tl", "4e", 0, 0.7267, 0.25], ["Ti", "4e", 0, 0.4518, 0.25], ["O", "4e", 0, 0.3053, 0.25], ["O", "8f", 0.1871, 0.4706, 0.9875]]}}, "notes_on_the_results": {"notes": ["Through its 6 O, Tl shares edges with 4 Tl and 3 Ti, and corners with 4 Tl (Tl–O–Tl 150 to 162°) and 2 Ti. Through its 5 O, Ti shares edges with 3 Tl and 2 Ti, and corners with 2 Tl. That count leaves out K.", "No moments survive from a start with parallel spins.", "The band gap is indirect, from a point near k = (0.57, 0, −0.5) to the zone-boundary point k = (0, 1, 0). The least direct gap lies at the zone-boundary point k = (0.5, 0.5, −0.5). Here k is in the reciprocal axes of the conventional cell."]}, "run_times": {"relaxation_and_ground_state": ["The learned potential PET-MAD, first guess at the structure, which DFT may not use (12 atoms): 27 s on 4 vCPUs (Intel Xeon).", "Our DFT code, r²SCAN single point, 3 runs (12 atoms): from 12 s (36 k-points) to 27 s (192 k-points) on 4 vCPUs (Intel Xeon), summing to 62 s.", "Our DFT code, r²SCAN relaxation (12 atoms, 45 k-points, 5 steps): 19 s on 4 vCPUs (Intel Xeon).", "Our DFT code, r²SCAN single point with band energies (12 atoms, 45 k-points, bands at 95 k-points): 6 s on 16 vCPUs (Intel Xeon).", "Our DFT code, r²SCAN single point with band energies, 2 runs (12 atoms, 45 k-points): 15 s (bands at 15 k-points) and 20 s (bands at 40 k-points) on 4 vCPUs (Intel Xeon).", "Our DFT code, r²SCAN+SOC single point with band energies, 2 runs (12 atoms, 36 k-points): 4 s (bands at 11 k-points) and 35 s (with a search for the band edges over many further k-points) on 16 vCPUs.", "Together these used 22 vCPU-minutes."]}}